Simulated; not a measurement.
{"title": "Electromigration: the electrons' wind on dissolved Al as it jumps into a vacancy of Mo", "method": "Plane-wave PAW DFT, at 570 eV with a Fermi–Dirac smearing of 0.1 eV and no spin–orbit coupling, in a cell of 64 sites at the cold lattice. r²SCAN relaxed this named jump's ends, from shaken starts, and its path, by a nudged elastic band of five images, and searched its start and top for lower electronic states. Other routes through the crystal weren't searched here. On a spline through that band, and with no further relaxation, 9 images (half of them by symmetry) gave self-consistent Hamiltonians on 5×5×5 k-points, which the program projected on s, p and d orbitals on 2×2×2. The highest energy is that of a parabola through the top three. The wind is from our own script, and not from that program. It sets each Hamiltonian into the infinite crystal, solves for the scattered waves at the Fermi level (broadened by 0.06 eV) to all orders, fills them as a current would with one relaxation time for all, and sums their work on the atom and its yielding neighbours. Between images it interpolates the Hamiltonians by a cubic, and takes more points of that wherever the force peaks. PBEsol, RPBE and LAK take the same path, scaled to each one's own volume of the crystal, and start from the same spin state. This is a jump in the bulk, whereas atoms in a thin line mostly move along its boundaries and faces. LAK's energies aren't given.", "our tests": "From cells of 64 sites to ones of 108 or 125, r²SCAN's K changed by 1 to 11% for the own atoms of Al, Cu and Mo, by 9 µΩ·cm (over half of a value near zero) for Rh's, and by 40% for Ni in NiAl. From about 100 sites to twice as many, it changed by 7% for that jump and by 4% for one of Al in CuAl2. Twice as many images changed it by 2% or less for Mn in Cu and Nb in Al3Nb, by 3 and 12 µΩ·cm (17% and nearly all, of values near zero) for Ir in IrAl and Rh in RhSi, and by 6 to 48% for Co in Cu, Rh, Ir, W and Co2Si, whose electronic state seems to switch on the way. A band of 11 images changed it by at most 5% in five crooked jumps, and twice the broadening raised Mo's by 11%. On unrelaxed jumps in PBEsol, a rough second route through the program's own linear response gave the force at the top within about 15% in Cu and Al and 35% in Mo. The single relaxation time is untested, and matters most where electrons and holes nearly cancel.", "lab check": "This method missed its lab check. Against 14 firmly measured effective charges times resistivities, nearly all in noble or simple metals, the main method had the wrong sign in 1 (sodium, whose cold cell distorted), and erred by a factor of 1.7 on average, with a wrong sign counted as tenfold. Against 14 less certain ones it had the wrong sign in 4, and the factor was 3.3. In transition metals its sign was wrong in 3 of 4. Most measurements include the direct force, and laboratories differ severalfold. We found none for Ru, Mo, Rh, Ir, W or a compound.", "host": {"formula": "Mo", "structure": "bcc", "space group": "Im-3m (229)", "a, b and c in r²SCAN, Å": [3.151, 3.151, 3.151]}, "jump": {"sites": "from the Mo site to another", "length, Å": 2.73, "in units of a, b and c": [0.5, 0.5, 0.5]}, "result": {"about": "K is the current's work over the whole jump, divided by the jump's length, the charge e and the current density. It's negative where the atom is pushed along the electrons' flow, towards the anode, and K over the metal's resistivity is the wind's part of this jump's effective charge Z*. The field's direct force isn't in it. An element's measured Z* combines all the jumps that carry it through the crystal, and a solute's also has the flow of vacancies around it.", "the wind's coefficient K, in µΩ·cm, for a current along the jump": {"r²SCAN": 45, "PBEsol": 43, "RPBE": 45, "LAK": 47}, "K with the Fermi level 0.05 eV lower and higher, in r²SCAN": [46, 45], "direction": "As calculated, with the current along the jump, the wind pushes it against the electrons' flow in each method, and their range is 9% of their mean. K's real sign may be the opposite, since this method often had the wrong sign against the few, uncertain measurements in transition metals.", "the size of its mean force at 10 MA/cm², in r²SCAN, eV/µm": 0.045, "the highest energy over the start, with no current, eV": {"r²SCAN": 0.77, "PBEsol": 0.66, "RPBE": 0.61}, "rates": {"about": "The common logarithm of (kT/h) exp(−E/kT), per second, for this jump once the vacancy is there, with the highest energy as E. The prefactor is assumed, so it may be a power of ten or two off. In our tests, larger cells changed such barriers by up to 7%, or by up to about 2.5 powers of ten at 105 °C.", "105 °C": {"r²SCAN": 2.6, "PBEsol": 4.1, "RPBE": 4.8}, "400 °C": {"r²SCAN": 7.4, "PBEsol": 8.2, "RPBE": 8.6}}}, "along the path, in r²SCAN": {"the atom's progress along the jump at each image, Å": [0.11, 0.42, 0.73, 1.05, 1.36, 1.68, 2.0, 2.31, 2.62], "energy at each image, eV": [0.0, 0.13, 0.42, 0.67, 0.77, 0.67, 0.42, 0.13, 0.0], "K in each stretch between images, µΩ·cm": [103, 61, 26, 9, 9, 26, 61, 103], "its nearest atoms in r²SCAN, Å": {"at the start": ["3 Mo at 2.73", "3 Mo at 2.77", "1 Mo at 2.87", "1 Mo at 3.03", "2 Mo at 3.04", "1 Mo at 3.17", "2 Mo at 3.18"], "at the top": ["2 Mo at 2.65", "4 Mo at 2.66"]}, "the whole defect's resistivity, µΩ·cm per at.%": {"by our script, with Ziman's formula, along the jump": {"at the start": 10.4, "at the middle image": 10.1}, "at the start, as a mean over directions": {"by that formula": 12.7, "by the program's own solver, in r²SCAN": 11.3}}}, "series": ["The electrons' wind on dissolved Al in conductors for wiring", "The electrons' wind on atoms that jump 2.73 Å into a vacancy of Mo"], "structures, in r²SCAN": {"crystal": {"primitive vectors, Å": [[-1.5755, 1.5755, 1.5755], [1.5755, -1.5755, 1.5755], [1.5755, 1.5755, -1.5755]], "atoms, Å": ["Mo 0 0 0"], "supercell, in primitive vectors": [[4, 0, 0], [0, 4, 0], [0, 0, 4]]}, "the jump's two sites, Å": [[0.0, 0.0, 0.0], [1.5755, 1.5755, 1.5755]], "the atom and its nearest at the start, from its first site": ["Al 0.065 0.064 0.066", "Mo 1.602 1.603 -1.586", "Mo 1.602 -1.587 1.603", "Mo -1.586 1.602 1.602", "Mo 1.584 -1.575 -1.574", "Mo -1.575 -1.577 1.584", "Mo -1.574 1.584 -1.575", "Mo -1.592 -1.591 -1.592", "Mo 3.099 0.016 0.016", "Mo 0.017 0.016 3.101", "Mo 0.015 3.1 0.015", "Mo -0.003 -3.108 -0.003", "Mo -3.109 -0.002 -0.004", "Mo -0.002 -0.002 -3.109", "Mo 0.011 3.139 3.138", "Mo 3.141 0.011 3.14", "Mo 3.14 3.142 0.011"], "the atom and its nearest at the top, from its first site": ["Al 0.788 0.788 0.788", "Mo 1.608 -1.6 1.609", "Mo 3.176 -0.032 -0.032", "Mo -1.6 1.607 1.608", "Mo -0.032 3.176 -0.033", "Mo 1.609 1.609 -1.601", "Mo -0.033 -0.033 3.177", "Mo 0.015 3.123 3.121", "Mo 1.561 -1.547 -1.545", "Mo -1.547 1.561 -1.547", "Mo 3.123 0.014 3.122", "Mo -1.547 -1.55 1.561", "Mo 3.123 3.125 0.015", "Mo -3.112 -0.001 -0.003", "Mo 1.576 4.687 1.576", "Mo 1.577 1.576 4.687", "Mo -0.001 -3.112 -0.001", "Mo -0.001 -0.001 -3.111", "Mo 4.688 1.576 1.578", "Mo 3.153 3.151 3.154", "Mo -1.577 -1.576 -1.578"]}, "run_times": ["r²SCAN relaxation of the perfect crystal (1 atoms): 5 s on 8 vCPUs (AMD EPYC).", "r²SCAN relaxations and nudged elastic band in the DFT code (63 atoms): 2,242 s on 16 vCPUs (AMD EPYC).", "r²SCAN single points along a jump, with their models in local orbitals, in the DFT code (63 atoms): 1,412 s on 16 vCPUs (Intel Xeon).", "PBEsol stresses of the perfect crystal, for its volume, in the DFT code (1 atoms): 10 s on 8 vCPUs (AMD EPYC).", "PBEsol single points along a jump, with their models in local orbitals, in the DFT code (63 atoms): 1,192 s on 16 vCPUs (Intel Xeon Platinum 8488C).", "RPBE stresses of the perfect crystal, for its volume, in the DFT code (1 atoms): 6 s on 8 vCPUs (AMD EPYC).", "RPBE single points along a jump, with their models in local orbitals, in the DFT code (63 atoms): 678 s on 16 vCPUs (Intel Xeon 6975P-C).", "LAK stresses of the perfect crystal, for its volume, in the DFT code (1 atoms): 7 s on 8 vCPUs (AMD EPYC).", "LAK single points along a jump, with their models in local orbitals, in the DFT code (63 atoms): 1,316 s on 16 vCPUs (Intel Xeon).", "r²SCAN residual resistivity in the DFT code (63 atoms): 117 s on 16 vCPUs (AMD EPYC)."]}